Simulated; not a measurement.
{"material": "amorphous Zr₀.₇Tm₀.₃O₁.₈₅ on 4H-SiC", "family": "amorphous insulators on GaN and silicon carbide", "design": {"channel": "4H-SiC", "host": "Zr", "guest": "Tm", "share": 0.3, "nitrogen": 0}, "what": "one periodic stack of amorphous Zr₀.₇Tm₀.₃O₁.₈₅ and 4H-SiC(0001), with two interfaces", "formula": "Tm10Zr23C120H24O73Si120", "method": "Quenched from the melt with the learned potential PET-MAD, and partly relaxed in r²SCAN (our DFT code) with the channel's inner planes held. The barriers use this stack's line-up, HSE06 edges for the channel, and dielectric-dependent PBE0 edges for the vibrating glass. The channel is two mirrored halves, whose backs are capped with hydrogen and face each other across a gap.", "check_against_measurements": {"summary": "Barriers for holes were compared with 18 photoemission values from three groups, mostly of simple oxides on GaN. A change of insulator within one group's values was 0.63 eV off, against 1.03 eV for predicting no change, but among the metal oxides alone it was hardly better than predicting no change. Barriers for electrons failed the same check (1.6 eV off, no better than no change), and oxynitrides, the interface's own dipole and the other properties are unchecked.", "properties": {"barrier for holes": {"bar": "missed, with an error in a change of 0.63 eV, where 0.5 was allowed and predicting no change gives 1.03", "least_change_taken_as_resolved": "0.65 eV"}}, "failed": {"barrier for electrons": "an error in a change of 1.63 eV, against a bar of 0.50 and 1.60 for predicting no change"}}, "known_limit": "Against 12 measured cases on GaN and SiC, ten of this method's conduction edges were within about 0.8 eV, as often high as low. MgO's was about 3 eV too low, and that of an oxide of Al and Ti 1.5 eV too high. So a change in the barrier for electrons between insulators was no better than predicting none. Where our DFT code holds a lanthanide's 4f shell in the core, it uses pslibrary's PAW files with an added f projector. That projector was set by agreement with VASP, so a repeat in VASP isn't wholly independent.", "caveats": ["The learned potential treated Tm as Lu. DFT has Tm with its 4f shell in the core, so the edges leave out any 4f levels.", "By our own rule, a cell is partly crystallised if its cations' strongest Bragg peak is over half a perfect crystal's. Glassy ones have 0.15 to 0.4 of it, and some lie between.", "The hybrid's gaps of these glasses can miss those of real films by about 2 eV either way. Silica's is 9.9 eV against a measured 8.9 (Afanas'ev and Stesmans, 2000), and MgO's barriers on GaN are 2.3 eV for holes and 0.1 for electrons, against a measured 1.2 and 2.8 (Supardan and colleagues, 2019)."], "quench_ps": 13.8, "partly_crystallised": false, "strongest_bragg_peak_of_the_cations": 0.406, "barriers_ev": {"electrons": 0.015, "holes": 2.571}, "r2scan_gap_at_one_k_point_ev": 2.224, "largest_force_left_ev_angstrom": 0.296, "structure_from_learned_potential": {"lattice_angstrom": [[9.228, 5.328, 0.0], [-9.228, 5.328, 0.0], [0.0, 0.0, 44.108]], "sites_fractional": [["Si", 0.9988, 0.4992, 0.6202], ["Si", 0.1611, 0.8372, 0.622], ["Si", 0.9967, 0.007, 0.6214], ["Si", 0.1667, 0.3399, 0.6216], ["Si", 0.3391, 0.6776, 0.6213], ["Si", 0.3325, 0.1703, 0.6222], ["Si", 0.4956, 0.5007, 0.6222], ["Si", 0.6695, 0.8337, 0.6193], ["Si", 0.4943, 0.0032, 0.6209], ["Si", 0.6636, 0.3364, 0.6215], ["Si", 0.8307, 0.6619, 0.6209], ["Si", 0.8213, 0.1608, 0.6204], ["C", 0.1667, 0.6709, 0.6081], ["C", 0.3286, 0.0018, 0.6072], ["C", 0.1667, 0.1715, 0.608], ["C", 0.3325, 0.5059, 0.6073], ["C", 0.5037, 0.8406, 0.6064], ["C", 0.4976, 0.3357, 0.6073], ["C", 0.6643, 0.6639, 0.6072], ["C", 0.8317, 0.0013, 0.6056], ["C", 0.6601, 0.1688, 0.6069], ["C", 0.832, 0.4986, 0.6062], ["C", 0.995, 0.8359, 0.6077], ["C", 0.9954, 0.3301, 0.6072], ["Si", 0.1668, 0.6676, 0.5647], ["Si", 0.3324, 0.0004, 0.5644], ["Si", 0.1668, 0.1675, 0.5647], ["Si", 0.3332, 0.5009, 0.5645], ["Si", 0.5006, 0.8348, 0.5639], ["Si", 0.4995, 0.3337, 0.5645], ["Si", 0.6661, 0.6657, 0.5642], ["Si", 0.8334, 0.0002, 0.5636], ["Si", 0.6654, 0.1671, 0.5641], ["Si", 0.8329, 0.4995, 0.5639], ["Si", 0.9991, 0.8339, 0.5646], ["Si", 0.9992, 0.3324, 0.5643], ["C", 0.1667, 0.5, 0.5501], ["C", 0.3333, 0.8333, 0.5501], ["C", 0.1667, 1.0, 0.5501], ["C", 0.3333, 0.3333, 0.5501], ["C", 0.5, 0.6667, 0.5501], ["C", 0.5, 0.1667, 0.5501], ["C", 0.6667, 0.5, 0.5501], ["C", 0.8333, 0.8333, 0.5501], ["C", 0.6667, 1.0, 0.5501], ["C", 0.8333, 0.3333, 0.5501], ["C", 0.0, 0.6667, 0.5501], ["C", 0.0, 0.1667, 0.5501], ["Si", 0.1667, 0.5, 0.5071], ["Si", 0.3333, 0.8333, 0.5071], ["Si", 0.1667, 1.0, 0.5071], ["Si", 0.3333, 0.3333, 0.5071], ["Si", 0.5, 0.6667, 0.5071], ["Si", 0.5, 0.1667, 0.5071], ["Si", 0.6667, 0.5, 0.5071], ["Si", 0.8333, 0.8333, 0.5071], ["Si", 0.6667, 1.0, 0.5071], ["Si", 0.8333, 0.3333, 0.5071], ["Si", 0.0, 0.6667, 0.5071], ["Si", 0.0, 0.1667, 0.5071], ["C", 0.1667, 0.6667, 0.4928], ["C", 0.3333, 0.0, 0.4928], ["C", 0.1667, 0.1667, 0.4928], ["C", 0.3333, 0.5, 0.4928], ["C", 0.5, 0.8333, 0.4928], ["C", 0.5, 0.3333, 0.4928], ["C", 0.6667, 0.6667, 0.4928], ["C", 0.8333, 0.0, 0.4928], ["C", 0.6667, 0.1667, 0.4928], ["C", 0.8333, 0.5, 0.4928], ["C", 0.0, 0.8333, 0.4928], ["C", 0.0, 0.3333, 0.4928], ["Si", 0.1667, 0.6667, 0.45], ["Si", 0.3333, 0.0, 0.45], ["Si", 0.1667, 0.1667, 0.45], ["Si", 0.3333, 0.5, 0.45], ["Si", 0.5, 0.8333, 0.45], ["Si", 0.5, 0.3333, 0.45], ["Si", 0.6667, 0.6667, 0.45], ["Si", 0.8333, 0.0, 0.45], ["Si", 0.6667, 0.1667, 0.45], ["Si", 0.8333, 0.5, 0.45], ["Si", 0.0, 0.8333, 0.45], ["Si", 0.0, 0.3333, 0.45], ["C", 1.0, 0.5, 0.4359], ["C", 0.1667, 0.8333, 0.4359], ["C", 0.0, 0.0, 0.4359], ["C", 0.1667, 0.3333, 0.4359], ["C", 0.3333, 0.6667, 0.4359], ["C", 0.3333, 0.1667, 0.4359], ["C", 0.5, 0.5, 0.4359], ["C", 0.6667, 0.8333, 0.4359], ["C", 0.5, 1.0, 0.4359], ["C", 0.6667, 0.3333, 0.4359], ["C", 0.8333, 0.6667, 0.4359], ["C", 0.8333, 0.1667, 0.4359], ["Si", 1.0, 0.5, 0.393], ["Si", 0.1667, 0.8333, 0.393], ["Si", 0.0, 0.0, 0.393], ["Si", 0.1667, 0.3333, 0.393], ["Si", 0.3333, 0.6667, 0.393], ["Si", 0.3333, 0.1667, 0.393], ["Si", 0.5, 0.5, 0.393], ["Si", 0.6667, 0.8333, 0.393], ["Si", 0.5, 1.0, 0.393], ["Si", 0.6667, 0.3333, 0.393], ["Si", 0.8333, 0.6667, 0.393], ["Si", 0.8333, 0.1667, 0.393], ["C", 0.1667, 0.6667, 0.3787], ["C", 0.3333, 0.0, 0.3787], ["C", 0.1667, 0.1667, 0.3787], ["C", 0.3333, 0.5, 0.3787], ["C", 0.5, 0.8333, 0.3787], ["C", 0.5, 0.3333, 0.3787], ["C", 0.6667, 0.6667, 0.3787], ["C", 0.8333, 0.0, 0.3787], ["C", 0.6667, 0.1667, 0.3787], ["C", 0.8333, 0.5, 0.3787], ["C", 0.0, 0.8333, 0.3787], ["C", 0.0, 0.3333, 0.3787], ["H", 0.1667, 0.6667, 0.3544], ["H", 0.3333, 0.0, 0.3544], ["H", 0.1667, 0.1667, 0.3544], ["H", 0.3333, 0.5, 0.3544], ["H", 0.5, 0.8333, 0.3544], ["H", 0.5, 0.3333, 0.3544], ["H", 0.6667, 0.6667, 0.3544], ["H", 0.8333, 0.0, 0.3544], ["H", 0.6667, 0.1667, 0.3544], ["H", 0.8333, 0.5, 0.3544], ["H", 0.0, 0.8333, 0.3544], ["H", 0.0, 0.3333, 0.3544], ["Si", 0.9986, 0.5023, 0.0013], ["Si", 0.1691, 0.8383, 0.0], ["Si", 0.0031, 0.0069, 0.9991], ["Si", 0.1754, 0.3389, 0.0018], ["Si", 0.3302, 0.6656, 0.001], ["Si", 0.336, 0.1699, 0.9981], ["Si", 0.5041, 0.5095, 0.0012], ["Si", 0.6735, 0.8358, 0.9997], ["Si", 0.502, 0.995, 0.9954], ["Si", 0.663, 0.3372, 0.9994], ["Si", 0.8364, 0.674, 0.9975], ["Si", 0.8359, 0.1735, 0.9985], ["C", 0.1657, 0.6693, 0.0147], ["C", 0.3385, 0.0029, 0.0124], ["C", 0.1691, 0.1682, 0.0142], ["C", 0.3358, 0.5047, 0.0157], ["C", 0.5022, 0.8319, 0.0131], ["C", 0.4992, 0.3373, 0.0143], ["C", 0.6735, 0.6722, 0.0147], ["C", 0.8362, 0.0065, 0.0132], ["C", 0.6665, 0.1682, 0.0118], ["C", 0.8324, 0.5043, 0.0134], ["C", 0.0019, 0.8389, 0.0131], ["C", 0.0029, 0.3364, 0.014], ["Si", 0.1666, 0.6673, 0.0573], ["Si", 0.335, 0.0008, 0.056], ["Si", 0.1671, 0.1663, 0.0569], ["Si", 0.3339, 0.5009, 0.0578], ["Si", 0.5005, 0.8333, 0.0564], ["Si", 0.4996, 0.3336, 0.0568], ["Si", 0.6683, 0.6677, 0.0571], ["Si", 0.8338, 0.0014, 0.0566], ["Si", 0.6661, 0.1663, 0.0559], ["Si", 0.8327, 0.5011, 0.0566], ["Si", 0.0001, 0.8344, 0.0565], ["Si", 0.0, 0.3334, 0.0571], ["C", 0.1667, 0.5, 0.0712], ["C", 0.3333, 0.8333, 0.0712], ["C", 0.1667, 1.0, 0.0712], ["C", 0.3333, 0.3333, 0.0712], ["C", 0.5, 0.6667, 0.0712], ["C", 0.5, 0.1667, 0.0712], ["C", 0.6667, 0.5, 0.0712], ["C", 0.8333, 0.8333, 0.0712], ["C", 0.6667, 1.0, 0.0712], ["C", 0.8333, 0.3333, 0.0712], ["C", 0.0, 0.6667, 0.0712], ["C", 0.0, 0.1667, 0.0712], ["Si", 0.1667, 0.5, 0.1142], ["Si", 0.3333, 0.8333, 0.1142], ["Si", 0.1667, 1.0, 0.1142], ["Si", 0.3333, 0.3333, 0.1142], ["Si", 0.5, 0.6667, 0.1142], ["Si", 0.5, 0.1667, 0.1142], ["Si", 0.6667, 0.5, 0.1142], ["Si", 0.8333, 0.8333, 0.1142], ["Si", 0.6667, 1.0, 0.1142], ["Si", 0.8333, 0.3333, 0.1142], ["Si", 0.0, 0.6667, 0.1142], ["Si", 0.0, 0.1667, 0.1142], ["C", 0.1667, 0.6667, 0.1285], ["C", 0.3333, 0.0, 0.1285], ["C", 0.1667, 0.1667, 0.1285], ["C", 0.3333, 0.5, 0.1285], ["C", 0.5, 0.8333, 0.1285], ["C", 0.5, 0.3333, 0.1285], ["C", 0.6667, 0.6667, 0.1285], ["C", 0.8333, 0.0, 0.1285], ["C", 0.6667, 0.1667, 0.1285], ["C", 0.8333, 0.5, 0.1285], ["C", 0.0, 0.8333, 0.1285], ["C", 0.0, 0.3333, 0.1285], ["Si", 0.1667, 0.6667, 0.1713], ["Si", 0.3333, 0.0, 0.1713], ["Si", 0.1667, 0.1667, 0.1713], ["Si", 0.3333, 0.5, 0.1713], ["Si", 0.5, 0.8333, 0.1713], ["Si", 0.5, 0.3333, 0.1713], ["Si", 0.6667, 0.6667, 0.1713], ["Si", 0.8333, 0.0, 0.1713], ["Si", 0.6667, 0.1667, 0.1713], ["Si", 0.8333, 0.5, 0.1713], ["Si", 0.0, 0.8333, 0.1713], ["Si", 0.0, 0.3333, 0.1713], ["C", 1.0, 0.5, 0.1854], ["C", 0.1667, 0.8333, 0.1854], ["C", 0.0, 0.0, 0.1854], ["C", 0.1667, 0.3333, 0.1854], ["C", 0.3333, 0.6667, 0.1854], ["C", 0.3333, 0.1667, 0.1854], ["C", 0.5, 0.5, 0.1854], ["C", 0.6667, 0.8333, 0.1854], ["C", 0.5, 1.0, 0.1854], ["C", 0.6667, 0.3333, 0.1854], ["C", 0.8333, 0.6667, 0.1854], ["C", 0.8333, 0.1667, 0.1854], ["Si", 1.0, 0.5, 0.2283], ["Si", 0.1667, 0.8333, 0.2283], ["Si", 0.0, 0.0, 0.2283], ["Si", 0.1667, 0.3333, 0.2283], ["Si", 0.3333, 0.6667, 0.2283], ["Si", 0.3333, 0.1667, 0.2283], ["Si", 0.5, 0.5, 0.2283], ["Si", 0.6667, 0.8333, 0.2283], ["Si", 0.5, 1.0, 0.2283], ["Si", 0.6667, 0.3333, 0.2283], ["Si", 0.8333, 0.6667, 0.2283], ["Si", 0.8333, 0.1667, 0.2283], ["C", 0.1667, 0.6667, 0.2426], ["C", 0.3333, 0.0, 0.2426], ["C", 0.1667, 0.1667, 0.2426], ["C", 0.3333, 0.5, 0.2426], ["C", 0.5, 0.8333, 0.2426], ["C", 0.5, 0.3333, 0.2426], ["C", 0.6667, 0.6667, 0.2426], ["C", 0.8333, 0.0, 0.2426], ["C", 0.6667, 0.1667, 0.2426], ["C", 0.8333, 0.5, 0.2426], ["C", 0.0, 0.8333, 0.2426], ["C", 0.0, 0.3333, 0.2426], ["H", 0.1667, 0.6667, 0.2669], ["H", 0.3333, 0.0, 0.2669], ["H", 0.1667, 0.1667, 0.2669], ["H", 0.3333, 0.5, 0.2669], ["H", 0.5, 0.8333, 0.2669], ["H", 0.5, 0.3333, 0.2669], ["H", 0.6667, 0.6667, 0.2669], ["H", 0.8333, 0.0, 0.2669], ["H", 0.6667, 0.1667, 0.2669], ["H", 0.8333, 0.5, 0.2669], ["H", 0.0, 0.8333, 0.2669], ["H", 0.0, 0.3333, 0.2669], ["O", 0.9879, 0.0195, 0.6587], ["O", 0.4799, 0.5831, 0.9067], ["O", 0.9694, 0.9143, 0.8014], ["Zr", 0.663, 0.8448, 0.7488], ["O", 0.456, 0.1675, 0.7129], ["O", 0.3991, 0.093, 0.8049], ["Tm", 0.9785, 0.2058, 0.684], ["O", 0.6931, 0.7002, 0.7747], ["O", 0.3548, 0.4634, 0.7933], ["Zr", 0.0353, 0.2176, 0.9379], ["Zr", 0.4126, 0.4842, 0.8705], ["Zr", 0.8448, 0.194, 0.7498], ["O", 0.3589, 0.3949, 0.7185], ["O", 0.6329, 0.3787, 0.9035], ["Zr", 0.7844, 0.6014, 0.7489], ["O", 0.6799, 0.4768, 0.7134], ["O", 0.1907, 0.163, 0.7782], ["O", 0.8566, 0.1963, 0.96], ["O", 0.3096, 0.8324, 0.716], ["Zr", 0.5507, 0.0301, 0.8095], ["O", 0.842, 0.8136, 0.7287], ["O", 0.3518, 0.8358, 0.8226], ["O", 0.6557, 0.3457, 0.9623], ["O", 0.6574, 0.1163, 0.7712], ["O", 0.3739, 0.0905, 0.8818], ["O", 0.1332, 0.8502, 0.8504], ["Zr", 0.15, 0.6869, 0.7427], ["O", 0.5069, 0.5311, 0.9651], ["Zr", 0.9435, 0.7001, 0.8743], ["O", 0.2832, 0.2902, 0.8979], ["O", 0.5554, 0.8327, 0.79], ["O", 0.1695, 0.1181, 0.8385], ["O", 0.1673, 0.3525, 0.659], ["O", 0.4807, 0.49, 0.6593], ["O", 0.8651, 0.3125, 0.7111], ["O", 0.7258, 0.0116, 0.7158], ["Zr", 0.0436, 0.4317, 0.8702], ["O", 0.4956, 0.3649, 0.8473], ["Tm", 0.8151, 0.3736, 0.9307], ["Tm", 0.2038, 0.39, 0.7558], ["O", 0.6928, 0.8358, 0.9623], ["O", 0.1335, 0.986, 0.7119], ["O", 0.9928, 0.4883, 0.6571], ["O", 0.4805, 0.9967, 0.6589], ["O", 0.1639, 0.8272, 0.9627], ["O", 0.7785, 0.251, 0.8882], ["O", 0.9758, 0.0781, 0.9001], ["Zr", 0.1735, 0.082, 0.883], ["O", 0.2514, 0.5266, 0.8518], ["O", 0.1632, 0.5176, 0.7211], ["Zr", 0.8094, 0.473, 0.8111], ["O", 0.5062, 0.9664, 0.9594], ["O", 0.9931, 0.5033, 0.9636], ["O", 0.3387, 0.1803, 0.9614], ["Zr", 0.7826, 0.067, 0.8758], ["O", 0.8086, 0.6468, 0.8321], ["Tm", 0.5041, 0.781, 0.9349], ["Zr", 0.7322, 0.7787, 0.8176], ["O", 0.8511, 0.013, 0.7685], ["O", 0.6447, 0.4394, 0.7809], ["O", 0.0336, 0.1808, 0.729], ["Zr", 0.1517, 0.6715, 0.9383], ["O", 0.8354, 0.645, 0.6578], ["O", 0.3434, 0.1738, 0.6595], ["O", 0.0559, 0.8799, 0.904], ["Zr", 0.5818, 0.2448, 0.8696], ["O", 0.785, 0.9781, 0.8341], ["O", 0.9841, 0.5767, 0.9035], ["O", 0.9974, 0.3008, 0.7812], ["O", 0.6957, 0.9106, 0.9057], ["O", 0.9265, 0.5631, 0.7728], ["Zr", 0.3657, 0.6503, 0.8107], ["O", 0.997, 0.0193, 0.9609], ["O", 0.9731, 0.243, 0.8513], ["O", 0.1386, 0.8647, 0.7668], ["Tm", 0.9999, 0.1367, 0.8126], ["O", 0.2343, 0.6188, 0.7756], ["Zr", 0.4811, 0.3428, 0.6929], ["Tm", 0.3264, 0.5422, 0.69], ["O", 0.8447, 0.695, 0.96], ["O", 0.5195, 0.7372, 0.7141], ["Tm", 0.3418, 0.8834, 0.8699], ["O", 0.7928, 0.1335, 0.6567], ["Zr", 0.0398, 0.0016, 0.7513], ["Zr", 0.5793, 0.9005, 0.6829], ["O", 0.6635, 0.3464, 0.6591], ["O", 0.6791, 0.8322, 0.6565], ["Tm", 0.4316, 0.314, 0.8004], ["O", 0.1919, 0.3418, 0.9648], ["O", 0.3695, 0.7052, 0.6578], ["O", 0.682, 0.2666, 0.8262], ["O", 0.1533, 0.8537, 0.6589], ["Tm", 0.4695, 0.3665, 0.9364], ["Zr", 0.8453, 0.4629, 0.6874], ["Zr", 0.8495, 0.844, 0.9294], ["O", 0.053, 0.3849, 0.9135], ["Tm", 0.9524, 0.8314, 0.6851], ["O", 0.9641, 0.5328, 0.8448], ["Zr", 0.1773, 0.9498, 0.8095], ["Zr", 0.3104, 0.9934, 0.6922], ["O", 0.7863, 0.7144, 0.8927], ["O", 0.3096, 0.7488, 0.9061], ["O", 0.5708, 0.0284, 0.858], ["O", 0.9632, 0.6463, 0.7151], ["O", 0.5369, 0.6589, 0.8383], ["O", 0.3085, 0.6544, 0.9633]]}, "structure_after_r2scan": {"lattice_angstrom": [[9.228, 5.328, 0.0], [-9.228, 5.328, 0.0], [0.0, 0.0, 44.108]], "sites_fractional": [["Si", 0.0008, 0.499, 0.6201], ["Si", 0.1626, 0.8319, 0.6214], ["Si", 0.9947, 0.9965, 0.6217], ["Si", 0.1634, 0.3317, 0.6215], ["Si", 0.3374, 0.6707, 0.6215], ["Si", 0.3328, 0.1647, 0.6222], ["Si", 0.4961, 0.496, 0.6222], ["Si", 0.6666, 0.8333, 0.6205], ["Si", 0.4962, 0.9973, 0.6214], ["Si", 0.6642, 0.331, 0.6211], ["Si", 0.8273, 0.6566, 0.6208], ["Si", 0.8293, 0.168, 0.6207], ["C", 0.1681, 0.6679, 0.6077], ["C", 0.3305, 0.9981, 0.6075], ["C", 0.165, 0.1643, 0.6084], ["C", 0.3312, 0.4993, 0.608], ["C", 0.5008, 0.8347, 0.6065], ["C", 0.4979, 0.3316, 0.6075], ["C", 0.6631, 0.6634, 0.6077], ["C", 0.8322, 0.0008, 0.607], ["C", 0.6615, 0.1641, 0.6071], ["C", 0.8317, 0.495, 0.6062], ["C", 0.9949, 0.8296, 0.6076], ["C", 0.9991, 0.332, 0.6065], ["Si", 0.1672, 0.6671, 0.5644], ["Si", 0.333, 0.9998, 0.5644], ["Si", 0.1664, 0.1661, 0.5648], ["Si", 0.3328, 0.4999, 0.5646], ["Si", 0.5001, 0.8338, 0.564], ["Si", 0.4996, 0.333, 0.5644], ["Si", 0.6657, 0.6658, 0.5645], ["Si", 0.8333, 0.0003, 0.5642], ["Si", 0.6654, 0.166, 0.5642], ["Si", 0.8328, 0.4987, 0.5639], ["Si", 0.9989, 0.8327, 0.5645], ["Si", 1.0, 0.333, 0.564], ["C", 0.1667, 0.5, 0.5501], ["C", 0.3333, 0.8333, 0.5501], ["C", 0.1667, 1.0, 0.5501], ["C", 0.3333, 0.3333, 0.5501], ["C", 0.5, 0.6667, 0.5501], ["C", 0.5, 0.1667, 0.5501], ["C", 0.6667, 0.5, 0.5501], ["C", 0.8333, 0.8333, 0.5501], ["C", 0.6667, 1.0, 0.5501], ["C", 0.8333, 0.3333, 0.5501], ["C", 0.0, 0.6667, 0.5501], ["C", 0.0, 0.1667, 0.5501], ["Si", 0.1667, 0.5, 0.5071], ["Si", 0.3333, 0.8333, 0.5071], ["Si", 0.1667, 1.0, 0.5071], ["Si", 0.3333, 0.3333, 0.5071], ["Si", 0.5, 0.6667, 0.5071], ["Si", 0.5, 0.1667, 0.5071], ["Si", 0.6667, 0.5, 0.5071], ["Si", 0.8333, 0.8333, 0.5071], ["Si", 0.6667, 1.0, 0.5071], ["Si", 0.8333, 0.3333, 0.5071], ["Si", 0.0, 0.6667, 0.5071], ["Si", 0.0, 0.1667, 0.5071], ["C", 0.1667, 0.6667, 0.4928], ["C", 0.3333, 0.0, 0.4928], ["C", 0.1667, 0.1667, 0.4928], ["C", 0.3333, 0.5, 0.4928], ["C", 0.5, 0.8333, 0.4928], ["C", 0.5, 0.3333, 0.4928], ["C", 0.6667, 0.6667, 0.4928], ["C", 0.8333, 0.0, 0.4928], ["C", 0.6667, 0.1667, 0.4928], ["C", 0.8333, 0.5, 0.4928], ["C", 0.0, 0.8333, 0.4928], ["C", 0.0, 0.3333, 0.4928], ["Si", 0.1667, 0.6667, 0.45], ["Si", 0.3333, 0.0, 0.45], ["Si", 0.1667, 0.1667, 0.45], ["Si", 0.3333, 0.5, 0.45], ["Si", 0.5, 0.8333, 0.45], ["Si", 0.5, 0.3333, 0.45], ["Si", 0.6667, 0.6667, 0.45], ["Si", 0.8333, 0.0, 0.45], ["Si", 0.6667, 0.1667, 0.45], ["Si", 0.8333, 0.5, 0.45], ["Si", 0.0, 0.8333, 0.45], ["Si", 0.0, 0.3333, 0.45], ["C", 1.0, 0.5, 0.4359], ["C", 0.1667, 0.8333, 0.4359], ["C", 0.0, 0.0, 0.4359], ["C", 0.1667, 0.3333, 0.4359], ["C", 0.3333, 0.6667, 0.4359], ["C", 0.3333, 0.1667, 0.4359], ["C", 0.5, 0.5, 0.4359], ["C", 0.6667, 0.8333, 0.4359], ["C", 0.5, 1.0, 0.4359], ["C", 0.6667, 0.3333, 0.4359], ["C", 0.8333, 0.6667, 0.4359], ["C", 0.8333, 0.1667, 0.4359], ["Si", 1.0, 0.5, 0.393], ["Si", 0.1667, 0.8333, 0.393], ["Si", 0.0, 0.0, 0.393], ["Si", 0.1667, 0.3333, 0.393], ["Si", 0.3333, 0.6667, 0.393], ["Si", 0.3333, 0.1667, 0.393], ["Si", 0.5, 0.5, 0.393], ["Si", 0.6667, 0.8333, 0.393], ["Si", 0.5, 1.0, 0.393], ["Si", 0.6667, 0.3333, 0.393], ["Si", 0.8333, 0.6667, 0.393], ["Si", 0.8333, 0.1667, 0.393], ["C", 0.1667, 0.6667, 0.3787], ["C", 0.3333, 0.0, 0.3787], ["C", 0.1667, 0.1667, 0.3787], ["C", 0.3333, 0.5, 0.3787], ["C", 0.5, 0.8333, 0.3787], ["C", 0.5, 0.3333, 0.3787], ["C", 0.6667, 0.6667, 0.3787], ["C", 0.8333, 0.0, 0.3787], ["C", 0.6667, 0.1667, 0.3787], ["C", 0.8333, 0.5, 0.3787], ["C", 0.0, 0.8333, 0.3787], ["C", 0.0, 0.3333, 0.3787], ["H", 0.1667, 0.6667, 0.3544], ["H", 0.3333, 0.0, 0.3544], ["H", 0.1667, 0.1667, 0.3544], ["H", 0.3333, 0.5, 0.3544], ["H", 0.5, 0.8333, 0.3544], ["H", 0.5, 0.3333, 0.3544], ["H", 0.6667, 0.6667, 0.3544], ["H", 0.8333, 0.0, 0.3544], ["H", 0.6667, 0.1667, 0.3544], ["H", 0.8333, 0.5, 0.3544], ["H", 0.0, 0.8333, 0.3544], ["H", 0.0, 0.3333, 0.3544], ["Si", 0.0012, 0.5028, 0.0005], ["Si", 0.1682, 0.8365, 0.0005], ["Si", 0.0004, 0.9999, 0.0015], ["Si", 0.1734, 0.337, 0.0028], ["Si", 0.3284, 0.6653, 0.0014], ["Si", 0.3344, 0.1676, 0.9981], ["Si", 0.5014, 0.5075, 0.001], ["Si", 0.6708, 0.8329, 0.0007], ["Si", 0.5014, 0.9926, 0.9951], ["Si", 0.6654, 0.3349, 0.9995], ["Si", 0.8348, 0.6691, 0.9991], ["Si", 0.8371, 0.1705, 0.9993], ["C", 0.1652, 0.6687, 0.0151], ["C", 0.3377, 0.0019, 0.0124], ["C", 0.1678, 0.1659, 0.0146], ["C", 0.3349, 0.5035, 0.0158], ["C", 0.5011, 0.8303, 0.0135], ["C", 0.4998, 0.3362, 0.0135], ["C", 0.6707, 0.6684, 0.015], ["C", 0.8344, 0.003, 0.0141], ["C", 0.6671, 0.1664, 0.0118], ["C", 0.8335, 0.5013, 0.0135], ["C", 0.0006, 0.8343, 0.0143], ["C", 0.0028, 0.3361, 0.0142], ["Si", 0.1663, 0.667, 0.0574], ["Si", 0.3349, 0.0006, 0.0559], ["Si", 0.1671, 0.1659, 0.0572], ["Si", 0.3339, 0.5009, 0.0578], ["Si", 0.5001, 0.8328, 0.0565], ["Si", 0.4998, 0.3335, 0.0566], ["Si", 0.6675, 0.6667, 0.0573], ["Si", 0.8331, 0.0007, 0.0571], ["Si", 0.6661, 0.1658, 0.0559], ["Si", 0.8331, 0.5005, 0.0567], ["Si", 0.0, 0.8333, 0.0571], ["Si", 1.0, 0.3337, 0.0571], ["C", 0.1667, 0.5, 0.0712], ["C", 0.3333, 0.8333, 0.0712], ["C", 0.1667, 1.0, 0.0712], ["C", 0.3333, 0.3333, 0.0712], ["C", 0.5, 0.6667, 0.0712], ["C", 0.5, 0.1667, 0.0712], ["C", 0.6667, 0.5, 0.0712], ["C", 0.8333, 0.8333, 0.0712], ["C", 0.6667, 1.0, 0.0712], ["C", 0.8333, 0.3333, 0.0712], ["C", 0.0, 0.6667, 0.0712], ["C", 0.0, 0.1667, 0.0712], ["Si", 0.1667, 0.5, 0.1142], ["Si", 0.3333, 0.8333, 0.1142], ["Si", 0.1667, 1.0, 0.1142], ["Si", 0.3333, 0.3333, 0.1142], ["Si", 0.5, 0.6667, 0.1142], ["Si", 0.5, 0.1667, 0.1142], ["Si", 0.6667, 0.5, 0.1142], ["Si", 0.8333, 0.8333, 0.1142], ["Si", 0.6667, 1.0, 0.1142], ["Si", 0.8333, 0.3333, 0.1142], ["Si", 0.0, 0.6667, 0.1142], ["Si", 0.0, 0.1667, 0.1142], ["C", 0.1667, 0.6667, 0.1285], ["C", 0.3333, 0.0, 0.1285], ["C", 0.1667, 0.1667, 0.1285], ["C", 0.3333, 0.5, 0.1285], ["C", 0.5, 0.8333, 0.1285], ["C", 0.5, 0.3333, 0.1285], ["C", 0.6667, 0.6667, 0.1285], ["C", 0.8333, 0.0, 0.1285], ["C", 0.6667, 0.1667, 0.1285], ["C", 0.8333, 0.5, 0.1285], ["C", 0.0, 0.8333, 0.1285], ["C", 0.0, 0.3333, 0.1285], ["Si", 0.1667, 0.6667, 0.1713], ["Si", 0.3333, 0.0, 0.1713], ["Si", 0.1667, 0.1667, 0.1713], ["Si", 0.3333, 0.5, 0.1713], ["Si", 0.5, 0.8333, 0.1713], ["Si", 0.5, 0.3333, 0.1713], ["Si", 0.6667, 0.6667, 0.1713], ["Si", 0.8333, 0.0, 0.1713], ["Si", 0.6667, 0.1667, 0.1713], ["Si", 0.8333, 0.5, 0.1713], ["Si", 0.0, 0.8333, 0.1713], ["Si", 0.0, 0.3333, 0.1713], ["C", 1.0, 0.5, 0.1854], ["C", 0.1667, 0.8333, 0.1854], ["C", 0.0, 0.0, 0.1854], ["C", 0.1667, 0.3333, 0.1854], ["C", 0.3333, 0.6667, 0.1854], ["C", 0.3333, 0.1667, 0.1854], ["C", 0.5, 0.5, 0.1854], ["C", 0.6667, 0.8333, 0.1854], ["C", 0.5, 1.0, 0.1854], ["C", 0.6667, 0.3333, 0.1854], ["C", 0.8333, 0.6667, 0.1854], ["C", 0.8333, 0.1667, 0.1854], ["Si", 1.0, 0.5, 0.2283], ["Si", 0.1667, 0.8333, 0.2283], ["Si", 0.0, 0.0, 0.2283], ["Si", 0.1667, 0.3333, 0.2283], ["Si", 0.3333, 0.6667, 0.2283], ["Si", 0.3333, 0.1667, 0.2283], ["Si", 0.5, 0.5, 0.2283], ["Si", 0.6667, 0.8333, 0.2283], ["Si", 0.5, 1.0, 0.2283], ["Si", 0.6667, 0.3333, 0.2283], ["Si", 0.8333, 0.6667, 0.2283], ["Si", 0.8333, 0.1667, 0.2283], ["C", 0.1667, 0.6667, 0.2426], ["C", 0.3333, 0.0, 0.2426], ["C", 0.1667, 0.1667, 0.2426], ["C", 0.3333, 0.5, 0.2426], ["C", 0.5, 0.8333, 0.2426], ["C", 0.5, 0.3333, 0.2426], ["C", 0.6667, 0.6667, 0.2426], ["C", 0.8333, 0.0, 0.2426], ["C", 0.6667, 0.1667, 0.2426], ["C", 0.8333, 0.5, 0.2426], ["C", 0.0, 0.8333, 0.2426], ["C", 0.0, 0.3333, 0.2426], ["H", 0.1667, 0.6667, 0.2669], ["H", 0.3333, 0.0, 0.2669], ["H", 0.1667, 0.1667, 0.2669], ["H", 0.3333, 0.5, 0.2669], ["H", 0.5, 0.8333, 0.2669], ["H", 0.5, 0.3333, 0.2669], ["H", 0.6667, 0.6667, 0.2669], ["H", 0.8333, 0.0, 0.2669], ["H", 0.6667, 0.1667, 0.2669], ["H", 0.8333, 0.5, 0.2669], ["H", 0.0, 0.8333, 0.2669], ["H", 0.0, 0.3333, 0.2669], ["O", 0.983, 0.9916, 0.6594], ["O", 0.5053, 0.5536, 0.9054], ["O", 0.9687, 0.8747, 0.8017], ["Zr", 0.6698, 0.8044, 0.7478], ["O", 0.4605, 0.1531, 0.7129], ["O", 0.4038, 0.0522, 0.8073], ["Tm", 0.9784, 0.1653, 0.6848], ["O", 0.6987, 0.6582, 0.7743], ["O", 0.3616, 0.4248, 0.7924], ["Zr", 0.0434, 0.1967, 0.9402], ["Zr", 0.4278, 0.452, 0.8687], ["Zr", 0.8462, 0.1578, 0.7516], ["O", 0.3612, 0.3706, 0.7178], ["O", 0.6475, 0.361, 0.9022], ["Zr", 0.7979, 0.5674, 0.7486], ["O", 0.6902, 0.4467, 0.7132], ["O", 0.1932, 0.1211, 0.7812], ["O", 0.8647, 0.1882, 0.961], ["O", 0.3291, 0.8202, 0.7138], ["Zr", 0.5593, 0.992, 0.8113], ["O", 0.8517, 0.7838, 0.7294], ["O", 0.3782, 0.7971, 0.8257], ["O", 0.6645, 0.3438, 0.9622], ["O", 0.6636, 0.0873, 0.7734], ["O", 0.3896, 0.0697, 0.8822], ["O", 0.1354, 0.7846, 0.8432], ["Zr", 0.1607, 0.6616, 0.7416], ["O", 0.4999, 0.5277, 0.9642], ["Zr", 0.9603, 0.6671, 0.8722], ["O", 0.2996, 0.2681, 0.8978], ["O", 0.5667, 0.7948, 0.789], ["O", 0.1573, 0.0608, 0.8426], ["O", 0.1578, 0.3296, 0.6593], ["O", 0.4813, 0.4783, 0.6596], ["O", 0.8726, 0.2832, 0.7143], ["O", 0.7167, 0.9757, 0.7172], ["Zr", 0.0565, 0.3963, 0.8704], ["O", 0.4988, 0.3288, 0.8452], ["Tm", 0.8259, 0.3529, 0.9311], ["Tm", 0.2064, 0.3639, 0.7558], ["O", 0.6876, 0.8276, 0.9634], ["O", 0.1394, 0.9643, 0.7123], ["O", 0.0021, 0.497, 0.6571], ["O", 0.4837, 0.9853, 0.6596], ["O", 0.1596, 0.8266, 0.9634], ["O", 0.7777, 0.2124, 0.8905], ["O", 0.9933, 0.0359, 0.9054], ["Zr", 0.1882, 0.0552, 0.8866], ["O", 0.2616, 0.4868, 0.8515], ["O", 0.1679, 0.4924, 0.7212], ["Zr", 0.8235, 0.4367, 0.8104], ["O", 0.5047, 0.9638, 0.9597], ["O", 0.0016, 0.5083, 0.9627], ["O", 0.3352, 0.1805, 0.9614], ["Zr", 0.7778, 0.0306, 0.8764], ["O", 0.8124, 0.605, 0.832], ["Tm", 0.4929, 0.7194, 0.9353], ["Zr", 0.7425, 0.7435, 0.8166], ["O", 0.8536, 0.9769, 0.7694], ["O", 0.661, 0.4022, 0.7797], ["O", 0.0397, 0.1522, 0.7309], ["Zr", 0.1571, 0.6831, 0.936], ["O", 0.8208, 0.6336, 0.6573], ["O", 0.3448, 0.1623, 0.6598], ["O", 0.1372, 0.838, 0.8996], ["Zr", 0.5934, 0.2168, 0.8698], ["O", 0.7842, 0.9411, 0.8344], ["O", 0.9904, 0.5454, 0.9032], ["O", 0.0005, 0.2662, 0.7834], ["O", 0.6954, 0.8775, 0.9071], ["O", 0.9436, 0.5348, 0.7723], ["Zr", 0.3782, 0.6169, 0.8099], ["O", 0.9918, 0.9998, 0.9634], ["O", 0.9777, 0.1991, 0.8545], ["O", 0.1444, 0.8345, 0.7655], ["Tm", 0.0011, 0.098, 0.8142], ["O", 0.2443, 0.5924, 0.7752], ["Zr", 0.4913, 0.3298, 0.6917], ["Tm", 0.3209, 0.5109, 0.6881], ["O", 0.84, 0.6847, 0.9615], ["O", 0.5117, 0.6964, 0.7158], ["Tm", 0.3381, 0.852, 0.8714], ["O", 0.827, 0.1805, 0.6574], ["Zr", 0.0435, 0.9714, 0.7516], ["Zr", 0.5446, 0.8626, 0.6876], ["O", 0.6632, 0.3321, 0.6589], ["O", 0.6671, 0.841, 0.6576], ["Tm", 0.445, 0.278, 0.7983], ["O", 0.1888, 0.3394, 0.9658], ["O", 0.3627, 0.6867, 0.6586], ["O", 0.6901, 0.2328, 0.8267], ["O", 0.157, 0.8406, 0.6587], ["Tm", 0.4898, 0.3612, 0.9362], ["Zr", 0.8466, 0.4168, 0.687], ["Zr", 0.844, 0.8338, 0.9327], ["O", 0.0482, 0.3451, 0.9131], ["Tm", 0.9603, 0.7989, 0.6852], ["O", 0.9634, 0.4834, 0.8455], ["Zr", 0.1795, 0.9167, 0.8087], ["Zr", 0.316, 0.983, 0.691], ["O", 0.845, 0.7334, 0.8933], ["O", 0.32, 0.7131, 0.9062], ["O", 0.5777, 0.9981, 0.8597], ["O", 0.9716, 0.6141, 0.7143], ["O", 0.548, 0.6234, 0.8375], ["O", 0.3049, 0.6545, 0.9641]]}, "definitions": "The barrier for holes is the channel's valence edge less the insulator's, and that for electrons is the insulator's conduction edge less the channel's. By our own rule, the glass's valence edge passes over one filled level for every 20 anions, which in oxides usually puts it 0.2 to 0.7 eV under the highest, and with nitrogen can put it further. Its conduction edge passes over up to as many empty levels that are spread over fewer than ten atoms.", "run_times": ["r²SCAN and HSE06 on the channel's crystal in our DFT code (8 atoms): 8 s on 16 vCPUs (Intel Xeon).", "melt, quench and vibrations of the glass with PET-MAD, 6 runs (97 atoms): 1,408 to 1,802 s each on 4 vCPUs (AMD EPYC).", "r²SCAN relaxation of the glass in our DFT code, 6 runs (97 atoms): 163 to 649 s each on 16 vCPUs (Intel Xeon).", "levels of the glass in our DFT code, once with HSE06 and twice with dielectric-dependent PBE0, 6 runs (97 atoms): 340 to 589 s each on 16 vCPUs (Intel Xeon).", "melt and quench of the insulator on the channel with PET-MAD, 10 runs (274 atoms): 843 to 2,779 s each on 16 vCPUs (AMD EPYC, Intel Xeon).", "r²SCAN relaxation of the stack in our DFT code, 10 runs (370 atoms): 366 to 692 s each on 16 vCPUs (Intel Xeon)."]}